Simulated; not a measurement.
{"title": "PH₃(g) → PH₂* + H*, at neighbouring atoms of two dimers in one row (bare Si and bare Si) on otherwise H-covered Si(001)-2×1", "sort": "dissociative adsorption", "process": "epitaxy on Si from the vapour, or its doping, pretreatment or contamination", "equation": "PH₃(g) → PH₂* + H*", "surface": "H-covered Si(001)-2×1: rows of dimers, eight to a cell. Each dangling bond bears H, except at the reacting site. The site is neighbouring atoms of two dimers in one row (Si and Si), which are bare. What it costs to uncover a site isn't counted. In the equation, * marks a group on the surface.", "molecules": ["phosphine"], "series": [{"series": "dissociative adsorption, as the cover of the other sites changes (reaction: PH₃(g) → PH₂* + H*; crystal: Si; face: (001)-2×1; at neighbouring atoms of two dimers in one row (bare Si and bare Si))", "what_changes": "the cover of the other sites", "here": "H"}, {"series": "dissociative adsorption, as the site changes (reaction: PH₃(g) → PH₂* + H*; crystal: Si; face: (001)-2×1; cover of the other sites: H)", "what_changes": "the site", "here": "at neighbouring atoms of two dimers in one row (bare Si and bare Si)"}, {"series": "dissociative adsorption, as the reaction changes (crystal: Si; face: (001)-2×1; cover of the other sites: H; at neighbouring atoms of two dimers in one row (bare Si and bare Si))", "what_changes": "the reaction", "here": "PH₃(g) → PH₂* + H*"}], "method": {"slab": "The slab has 7 atomic layers, and was built at the bulk's r²SCAN+rVV10 lattice constants. Its lowest two layers are held, as is the underside's ending of H. The top's reconstruction and cover were chosen, and weren't tested against others. For this record DFT relaxed all but the 64 held atoms of the slab's 158 (Si₁₁₂H₄₆), in a periodic cell of 15.37 by 15.37 Å at 90° (2.36 nm²) that is 25 Å high.", "dft": "Plane-wave PAW DFT in our DFT code, with a cutoff of 510 eV (around which the plane waves fade out), the single k-point (0.25, 0.25), Gaussian smearing of 0.02 eV and a dipole correction. Each gas is one molecule in a box, at the same cutoff. Structures were converged on r²SCAN+rVV10's own forces, to 0.03 eV/Å unless a doubt says otherwise, by our optimiser, in which a learned potential only chooses the next point. Each energy is then a single point with a search for lower electronic states, magnetic ones included. The values in HSE06-D3(BJ), rev-vdW-DF2, RPBE and ωB97M-V are such single points on r²SCAN+rVV10's structures, and not those methods' own minima or saddles. RPBE has no dispersion term, so can put a state that dispersion binds, as it does a large adsorbed molecule, far too high.", "search": "Paths were searched with the potential PET-MAD (PET-MAD-S 1.6, learned from r²SCAN without spin), with D3(BJ) added. From 2 choices of reacting atoms it relaxed 80 poses with the bonds half made, tried to climb from 3 of them to saddles, and drove the bonds from 10 other starts, and found 8 paths, repeats included. One of the lowest paths was then tried in DFT. Each saddle has a negative curvature in DFT, and was followed down on both sides. A lower path, or another reaction altogether, may exist. Any barrier between the gas and the path's start wasn't searched for in DFT.", "zero_point_terms": "They are harmonic, from the vibrations of 13 atoms at and around the reacting bonds, with all the others held. Each is for r²SCAN+rVV10's own states, and needn't suit a method whose value is between others."}, "known_errors": ["This sort of step missed our check against measurements. Against 3 measured activation energies of hydrides' and HCl's sticking on Si(001) and Ge(001), with zero-point terms added and the lowest of our mechanisms for each, r²SCAN+rVV10 was off by 0.33 eV on average (98% of their mean size), and too low in each. On the same structures the error was 0.26 eV (77%) in HSE06-D3(BJ), 0.21 eV (62%) in rev-vdW-DF2, 0.19 eV (57%) in RPBE. An apparent activation energy of sticking is only a rough measure of the saddle's energy from the gas.", "In 94 random steps of this kind, a second search with two to four times the tries found a path more than 0.1 eV lower, or one with no barrier, in 6, where barriers averaged 1.0 eV. Six slower ones hadn't ended, and neither search can find a mechanism that wasn't among its routes.", "On our structures, mostly of non-metals, VASP's single points repeated 133 of r²SCAN+rVV10's barriers to 0.008 eV on average (1% of their mean size), and 159 reaction energies to 0.012 eV (1%). A finer k-mesh moved such values by under 0.01 eV on average (under 1%), and by 0.17 eV at most.", "Energies are electronic ones, extrapolated to no smearing, with no zero-point, thermal or entropy terms and no spin–orbit coupling. They hold for this slab and coverage, and the slab's size wasn't varied for this case."], "reacting_bonds": {"site_and_mechanism": "PH₂ goes to a surface Si atom and H to the other", "bonds_to_form": ["P159–Si11", "H160–Si15"], "bonds_to_break": ["P159–H160"]}, "outcome": "One saddle was found on the path.", "values": [{"quantity": "barrier", "definition": "The energy of the saddle less that of the path's start.", "eV": {"r²SCAN+rVV10": 0.05, "HSE06-D3(BJ)": 0.08, "rev-vdW-DF2": 0.07, "RPBE": 0.07, "ωB97M-V": 0.26}, "agreement": "The slab's 4 methods with dispersion span 0.21 eV.", "zero_point_term_to_add_eV": {"r²SCAN+rVV10": -0.09}}, {"quantity": "saddle's energy from the gas", "definition": "The energy of the saddle less that of the reactants apart. It's negative where the saddle lies below the gas's level.", "eV": {"r²SCAN+rVV10": -0.91, "HSE06-D3(BJ)": -1.06, "rev-vdW-DF2": -0.98, "RPBE": -0.54, "ωB97M-V": -0.92}, "agreement": "The slab's 4 methods with dispersion agree on the sign, and span 0.15 eV, or 16% of r²SCAN+rVV10's value. RPBE, without dispersion, has the same sign as r²SCAN+rVV10.", "zero_point_term_to_add_eV": {"r²SCAN+rVV10": 0.0}}, {"quantity": "reverse barrier", "definition": "The energy of the saddle less that of the path's end.", "eV": {"r²SCAN+rVV10": 1.67, "HSE06-D3(BJ)": 1.63, "rev-vdW-DF2": 1.57, "RPBE": 1.61, "ωB97M-V": 2.0}, "agreement": "The slab's 4 methods with dispersion span 0.43 eV, or 26% of r²SCAN+rVV10's value.", "zero_point_term_to_add_eV": {"r²SCAN+rVV10": -0.06}}, {"quantity": "adsorption energy", "definition": "The energy of the path's start less that of the reactants apart. It's negative where the gas binds. In that state Si11–P159 formed already, though none of the step's bonds has parted. Only places near the reacting sites were searched.", "eV": {"r²SCAN+rVV10": -0.97, "HSE06-D3(BJ)": -1.13, "rev-vdW-DF2": -1.06, "RPBE": -0.62, "ωB97M-V": -1.18}, "agreement": "The slab's 4 methods with dispersion agree on the sign, and span 0.21 eV, or 22% of r²SCAN+rVV10's value. RPBE, without dispersion, has the same sign as r²SCAN+rVV10.", "zero_point_term_to_add_eV": {"r²SCAN+rVV10": 0.08}}, {"quantity": "reaction energy", "definition": "The energy of the path's end less that of the reactants apart. It's negative where the step releases energy. The product is the minimum in which this path ends, and may not be the lowest.", "eV": {"r²SCAN+rVV10": -2.58, "HSE06-D3(BJ)": -2.68, "rev-vdW-DF2": -2.55, "RPBE": -2.15, "ωB97M-V": -2.92}, "agreement": "The slab's 4 methods with dispersion agree on the sign, and span 0.37 eV, or 14% of r²SCAN+rVV10's value. RPBE, without dispersion, has the same sign as r²SCAN+rVV10.", "zero_point_term_to_add_eV": {"r²SCAN+rVV10": 0.05}}], "rate_constants": {"about": "log₁₀ of rates in s⁻¹ over one saddle at one site, by harmonic transition-state theory. Each takes its method's energies, and r²SCAN+rVV10's quantum vibrations of the atoms that the zero-point terms cover, with those under 50 cm⁻¹ raised to that. The spread is that of the methods with dispersion. It isn't the whole error, since tunnelling, other paths, anharmonic motion and the other atoms' entropy are left out. None is given where a barrier is too low for the theory, or from a molecule that the method binds by under 3kT. They haven't been checked against measurements, and aren't rates of growth or etching.", "tables": [{"of": "From the path's start over the saddle. The molecule can desorb instead, so this doesn't rank gases by how readily they react.", "rates": [{"celsius": 400, "log10_per_second": {"r²SCAN+rVV10": null, "HSE06-D3(BJ)": null, "rev-vdW-DF2": null, "RPBE": null, "ωB97M-V": 10.6}}, {"celsius": 600, "log10_per_second": {"r²SCAN+rVV10": null, "HSE06-D3(BJ)": null, "rev-vdW-DF2": null, "RPBE": null, "ωB97M-V": 10.9}}, {"celsius": 800, "log10_per_second": {"r²SCAN+rVV10": null, "HSE06-D3(BJ)": null, "rev-vdW-DF2": null, "RPBE": null, "ωB97M-V": 11.2}}, {"celsius": 1000, "log10_per_second": {"r²SCAN+rVV10": null, "HSE06-D3(BJ)": null, "rev-vdW-DF2": null, "RPBE": null, "ωB97M-V": 11.3}}]}, {"of": "Backwards from the path's end over the saddle.", "rates": [{"celsius": 400, "log10_per_second": {"r²SCAN+rVV10": 0.3, "HSE06-D3(BJ)": 0.6, "rev-vdW-DF2": 1.1, "RPBE": 0.8, "ωB97M-V": -2.2}, "spread_in_decades": 3.3}, {"celsius": 600, "log10_per_second": {"r²SCAN+rVV10": 3.1, "HSE06-D3(BJ)": 3.4, "rev-vdW-DF2": 3.7, "RPBE": 3.5, "ωB97M-V": 1.2}, "spread_in_decades": 2.5}, {"celsius": 800, "log10_per_second": {"r²SCAN+rVV10": 4.9, "HSE06-D3(BJ)": 5.1, "rev-vdW-DF2": 5.4, "RPBE": 5.2, "ωB97M-V": 3.3}, "spread_in_decades": 2.1}, {"celsius": 1000, "log10_per_second": {"r²SCAN+rVV10": 6.1, "HSE06-D3(BJ)": 6.3, "rev-vdW-DF2": 6.5, "RPBE": 6.4, "ωB97M-V": 4.8}, "spread_in_decades": 1.7}]}]}, "notes": ["In the potential, 8 of the 8 paths that were found reached the product with no saddle."], "states": {"about": "All of these are r²SCAN+rVV10's, unless a key names another method. An atom's number is its place in the cell, and a bonded neighbour is any atom within about 1.3 times the sum of the covalent radii, which at a saddle can be a mere contact. Energies count from the surface before the step, with any arriving gas far away. An imaginary wavenumber is from DFT's curvature along a direction that the optimiser's model gave, so its size is a lower limit. Stiff vibrations are the harmonic ones above 1300 cm⁻¹, of the atoms around the reacting bonds alone. Bader's charges are left out where their basins were doubtful, and on a slab with covalent bonds between like atoms, where their signs can mislead. Löwdin's are on another scale, and are too positive by the electrons that their orbitals miss, as their mean shows. Atoms' moments are Hirshfeld's. A slab's gap and edges are those of the whole thin slab at its k-points, surface states and underside included, so they aren't the material's own. Those points omit Γ, so they can overstate even the slab's gap, and serve only to compare states. Where a molecule has no bound empty level, its LUMO is a state of its box. The dipole is the whole cell's, and is positive where its positive end is on top.", "in_order": [{"state": "the surface before the step", "is": "a minimum", "stiff_vibrations_per_cm": [2157, 2160], "bonded_neighbours_Å": {"Si11": "Si27 2.34, Si23 2.34, Si12 2.40", "Si15": "Si31 2.34, Si27 2.34, Si16 2.40"}, "loewdin_charges_e": {"Si11": 0.03, "Si15": 0.02, "mean of all atoms": 0.04}, "moments_muB": {"cell": 0.0, "Si15": -0.57, "Si11": 0.57}, "gap_eV": {"r²SCAN+rVV10": 1.24, "HSE06-D3(BJ)": 1.55}, "band_edges_from_the_vacuum_eV": {"r²SCAN+rVV10": {"highest_filled": -5.13, "lowest_empty": -3.89}, "HSE06-D3(BJ)": {"highest_filled": -5.3, "lowest_empty": -3.74}}, "dipole_e_Å": 0.19}, {"state": "the arriving gas", "is": "a molecule of PH₃", "lengths_Å": {"P159–H160": 1.42}, "stiff_vibrations_per_cm": [2395, 2403, 2405], "bonded_neighbours_Å": {"P159": "H160 1.42, H161 1.42, H162 1.42", "H160": "P159 1.42"}, "loewdin_charges_e": {"P159": 0.06, "H160": 0.04, "mean of all atoms": 0.05}, "homo_lumo_gap_eV": {"r²SCAN+rVV10": 6.77, "HSE06-D3(BJ)": 6.92}}, {"state": "the path's start", "is": "a minimum", "energy_eV": -0.97, "lengths_Å": {"P159–Si11": 2.28, "H160–Si15": 3.12, "P159–H160": 1.41}, "stiff_vibrations_per_cm": [2129, 2136, 2404, 2446, 2459], "bonded_neighbours_Å": {"Si11": "P159 2.28, Si23 2.35, Si27 2.36, Si12 2.41", "Si15": "Si27 2.38, Si31 2.39, Si16 2.44", "P159": "H161 1.41, H162 1.41, H160 1.41, Si11 2.28", "H160": "P159 1.41"}, "loewdin_charges_e": {"Si11": 0.09, "Si15": -0.28, "P159": 0.47, "H160": 0.09, "mean of all atoms": 0.04}, "gap_eV": {"r²SCAN+rVV10": 1.43, "HSE06-D3(BJ)": 1.83}, "dipole_e_Å": 0.68}, {"state": "the saddle", "is": "a saddle", "energy_eV": -0.91, "lengths_Å": {"P159–Si11": 2.26, "H160–Si15": 2.1, "P159–H160": 1.56}, "angles_deg": {"H160–P159–Si11": 101, "P159–H160–Si15": 142}, "imaginary_wavenumber_per_cm": 343, "stiff_vibrations_per_cm": [2134, 2142, 2429, 2462], "bonded_neighbours_Å": {"Si11": "P159 2.26, Si23 2.35, Si27 2.37, Si12 2.40", "Si15": "Si27 2.38, Si31 2.39, Si16 2.43", "P159": "H162 1.41, H161 1.41, H160 1.56, Si11 2.26", "H160": "P159 1.56"}, "loewdin_charges_e": {"Si11": 0.09, "Si15": -0.22, "P159": 0.35, "H160": 0.04, "mean of all atoms": 0.04}, "gap_eV": {"r²SCAN+rVV10": 1.58, "HSE06-D3(BJ)": 1.98}, "dipole_e_Å": 0.57}, {"state": "the path's end", "is": "a minimum", "energy_eV": -2.58, "lengths_Å": {"P159–Si11": 2.27, "H160–Si15": 1.49, "P159–H160": 3.75}, "stiff_vibrations_per_cm": [2151, 2157, 2166, 2359, 2371], "bonded_neighbours_Å": {"Si11": "P159 2.27, Si23 2.36, Si27 2.36, Si12 2.41", "Si15": "H160 1.49, Si31 2.36, Si27 2.36, Si16 2.41", "P159": "H161 1.42, H162 1.42, Si11 2.27", "H160": "Si15 1.49"}, "loewdin_charges_e": {"Si11": 0.14, "Si15": 0.15, "P159": -0.01, "H160": -0.04, "mean of all atoms": 0.04}, "gap_eV": {"r²SCAN+rVV10": 1.97, "HSE06-D3(BJ)": 2.43}, "dipole_e_Å": 0.16}]}, "structures": {"about": "Positions in Å of the reacting groups and the atoms that hold them, with the vacuum along +z. The slab is periodic in its plane, so two bonded atoms may be printed a cell apart. The minima and saddles are r²SCAN+rVV10's.", "the path's start": "Si11 8.45 7.73 14.72; Si12 10.84 7.71 14.94; Si15 8.26 11.52 15.32; Si16 10.69 11.54 15.02; Si23 7.77 5.71 13.73; Si27 7.81 9.79 13.75; Si31 7.81 13.34 13.83; P159 7.62 7.93 16.83; H160 7.88 9.21 17.37; H161 8.03 7.04 17.85; H162 6.21 7.84 16.92", "the saddle": "Si11 8.44 7.73 14.80; Si12 10.84 7.71 14.95; Si15 8.30 11.48 15.23; Si16 10.72 11.52 15.01; Si23 7.77 5.73 13.77; Si27 7.84 9.74 13.68; Si31 7.80 13.36 13.83; P159 7.73 8.45 16.82; H160 7.93 9.99 16.67; H161 8.26 7.88 18.00; H162 6.34 8.30 17.01", "the path's end": "Si11 8.39 7.68 14.99; Si12 10.80 7.69 14.99; Si15 8.40 11.53 14.99; Si16 10.81 11.53 14.99; Si23 7.79 5.76 13.76; Si27 7.80 9.61 13.76; Si31 7.80 13.45 13.77; P159 7.62 7.87 17.12; H160 7.86 11.53 16.38; H161 7.75 6.49 17.44; H162 6.25 7.73 16.74"}, "run_times": ["relaxations with the learned potential PET-MAD and D3(BJ) (158 atoms): 51 s on 8 vCPUs (AMD EPYC).", "r²SCAN+rVV10 relaxation in our DFT code, with the learned potential PET-MAD choosing the steps, 7 runs (158 to 162 atoms): 43 to 264 s each on 16 vCPUs (AMD EPYC, Intel Xeon).", "r²SCAN+rVV10 single point in our DFT code, with a search for lower electronic states, 10 runs (158 to 162 atoms): 130 to 313 s each on 16 vCPUs (AMD EPYC).", "search for the step's paths with the learned potential PET-MAD and D3(BJ) (162 atoms): 2,480 s on 16 vCPUs (AMD EPYC).", "r²SCAN+rVV10 relaxation of a molecule in our DFT code, with the learned potential PET-MAD choosing the steps, 2 runs (4 atoms): 12 to 22 s each on 8 vCPUs (AMD EPYC).", "r²SCAN+rVV10 single point of a molecule in our DFT code, with a search for lower electronic states (4 atoms): 16 s on 8 vCPUs (AMD EPYC).", "r²SCAN+rVV10 search for saddles and their ends in our DFT code, with the learned potential PET-MAD choosing the steps (162 atoms): 2,594 s on 16 vCPUs (AMD EPYC).", "rev-vdW-DF2 single point of a molecule in our DFT code, with a search for lower electronic states (4 atoms): 9 s on 8 vCPUs (AMD EPYC).", "RPBE single point of a molecule in our DFT code, with a search for lower electronic states (4 atoms): 6 s on 8 vCPUs (AMD EPYC).", "HSE06-D3(BJ) single point of a molecule in our DFT code, with a search for lower electronic states (4 atoms): 10 s on 8 vCPUs (AMD EPYC).", "ωB97M-V single point of a molecule in our DFT code, with a search for lower electronic states (4 atoms): 29 s on 8 vCPUs (AMD EPYC).", "rev-vdW-DF2 single point in our DFT code, with a search for lower electronic states (158 atoms): 177 s on 16 vCPUs (AMD EPYC).", "RPBE single point in our DFT code, with a search for lower electronic states (158 atoms): 117 s on 16 vCPUs (AMD EPYC).", "HSE06-D3(BJ) single point in our DFT code, with a search for lower electronic states (158 atoms): 20 s on one H200.", "ωB97M-V single point in our DFT code, with a search for lower electronic states (158 atoms): 78 s on one H200.", "rev-vdW-DF2 single points on 3 structures in our DFT code, with a search for lower electronic states (162 atoms): 270 s on 16 vCPUs (AMD EPYC).", "RPBE single points on 3 structures in our DFT code, with a search for lower electronic states (162 atoms): 179 s on 16 vCPUs (AMD EPYC).", "HSE06-D3(BJ) single points on 3 structures in our DFT code, with a search for lower electronic states (162 atoms): 56 s on one H200.", "ωB97M-V single points on 3 structures in our DFT code, with a search for lower electronic states (162 atoms): 190 s on one H200.", "r²SCAN+rVV10 force constants by finite differences in our DFT code, 4 runs (158 to 162 atoms): 905 to 2,165 s each on 16 vCPUs (AMD EPYC).", "r²SCAN+rVV10 force constants by finite differences in our DFT code (4 atoms): 36 s on 8 vCPUs (AMD EPYC)."]}